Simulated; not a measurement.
{"formula": "CsKUCl6", "space_group": "P-31c", "property": "orbital make-up of the electronic states", "method": {"name": "r²SCAN+U (U = 1 eV on uranium), with Löwdin's projections of the states", "program": "dft", "known_error": "We haven't tested it with a U on an f shell, and without a U another choice of orbitals often changes a share by 10 to 60% of itself, and typically moves a centre by 0.1 eV, or by 0.3 for an early metal's d and 0.7 for a metal's p."}, "notes": ["The DFT code projects the states on free atoms' orbitals, made orthogonal by Löwdin's method, and our own script averages over energy, so counts and shares are approximate.", "A shell's centre is the mean energy of the middle 80% of its filled states, over all its element's atoms, and its marks are the means around their 10% and 90% points. Its count includes its share of the bonds, so a formally empty shell has one too.", "Energies are from the valence-band top, and states are counted down to −12 eV, or −17 for Cs 5p, K 3p, U 6d and Cl 3p. A shell may have gaps between its marks, so its centre is a mean and needn't be a level. Weight in a distant band can pull a mark far out, and the centre too.", "The U lowers the filled states of the shell that it acts on and raises the empty ones, so these figures depend on its size.", "In reality the 5f states of U are much changed by spin–orbit coupling and by correlation, which are left out, so their figures are only a rough guide.", "The shares of the highest filled and the lowest empty state are means over any states that are degenerate with them. Those within 0.3 eV can differ, since a flatter band nearby can outweigh that state.", "The rest of the states lies in shells that aren't named, such as most elements' outer s, or in no orbital, as between the atoms. Most metals' empty p shells aren't projected on, so their neighbours' counts and shares take in part of that weight.", "The empty d shell of Cs isn't projected on, so the other atoms' shares take in part of that weight.", "The d shell of U is wide enough to take in part of the neighbours' states, so its weight in the filled states can be too high.", "These states are calculated without spin–orbit coupling, which would split Cs 5p.", "The remaining notes are on the crystal's structure and ground state.", "The ground state's moments on uranium are the spins alone, without the orbital moments that spin–orbit coupling brings. The real moments on uranium, and their order, may be quite different, or they may vanish.", "In our tests on UO₂, CeO₂ and CeF₃, the gap in r²SCAN+U was about 1 to 3 eV too narrow (against the measured gaps in Chen and Kaltsoyannis, J. Phys. Chem. C 126, 11426, 2022; Lukens et al., Chemical Science, 2023; and Itoh et al., Journal of Luminescence, 2009).", "With spin–orbit coupling a gap in r²SCAN+U is usually too narrow, so it needn't be nearer the real one than the gap without.", "r²SCAN+U can choose the wrong magnetic order, or give one to a crystal that really has none."], "caution": "The crystal's structure or ground state is in some doubt; see the notes after the results.", "values": {"filled_shells": {"Cs 5p": {"electrons_per_atom": 6.0, "centre_eV": -7.18, "lower_mark_eV": -7.2, "upper_mark_eV": -7.1}, "K 3p": {"electrons_per_atom": 6.0, "centre_eV": -12.4, "lower_mark_eV": -12.4, "upper_mark_eV": -12.4}, "U 6d": {"electrons_per_atom": 2.1, "centre_eV": null, "lower_mark_eV": null, "upper_mark_eV": -2.8}, "U 5f": {"electrons_per_atom": 2.7, "centre_eV": -0.77, "lower_mark_eV": -2.2, "upper_mark_eV": 0.0}, "Cl 3p": {"electrons_per_atom": 5.5, "centre_eV": -2.31, "lower_mark_eV": -3.3, "upper_mark_eV": -1.6}}, "shares_within_0.3_eV_of_the_valence_band_top_percent": {"U 5f": 85, "Cl 3p": 14, "the rest": 1}, "shares_within_0.3_eV_of_the_conduction_band_bottom_percent": {"U 5f": 86, "Cl 3p": 12, "the rest": 2}, "shares_of_the_highest_filled_state_percent": {"U 5f": 83, "Cl 3p": 16, "the rest": 1}, "shares_of_the_lowest_empty_state_percent": {"U 5f": 87, "Cl 3p": 10, "the rest": 3}, "other_spins_edge_below_the_valence_band_top_eV": 1.57, "other_spins_edge_above_the_conduction_band_bottom_eV": 0.9, "top_and_bottom_have_opposite_spins": false}, "structure": {"cell": {"a": 7.737, "c": 14.043}, "sites": [["Cs", "2b", 0, 0, 0], ["K", "2c", "1/3", "2/3", 0.25], ["U", "2d", "2/3", "1/3", 0.25], ["Cl", "12i", 0.048, 0.3961, 0.641]], "relaxed_in": "r²SCAN+U (U = 1 eV on uranium)", "starting_structure": "a calculated one from the Alexandria database"}, "ground_state": {"method": "r²SCAN+U", "program": "dft", "energy_above_hull_meV_per_atom": 29, "magnetic_order": "ferromagnetic", "kind_of_order_is_decided_in_this_method": false}, "notes_on_the_results": {"notes": ["Part of U 6d lies far down, among the s bands, which pull its lower mark down to −14.6 eV, and can pull its centre too, which comes out at −5.11 eV, so neither is given as a value.", "The highest energy at which Cs 5p holds most of the states is −7.11 eV, and the next band begins 3.60 eV above that. The highest energy at which K 3p holds most of the states is −12.36 eV, and the next band begins 5.15 eV above that.", "The remaining notes are on the crystal's structure and ground state.", "The magnetic order is undecided, since the lowest states are too close to rank with confidence. The spins lie 7.7 Å or more apart and hardly couple, so they would be paramagnetic at all but the lowest temperatures.", "The electrons with a U may settle in several states, and this is the lowest that a search found in this cell."]}, "run_times": {"this_property": ["r²SCAN+U single point with density of states (18 atoms, 48 k-points, 324-point k-mesh for the density of states, spin-polarised): 2.6 min on 16 vCPUs (Intel Xeon)."]}}